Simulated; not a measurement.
{"series": "Rh(acac)(cod)* (acac is acetylacetonate, C5H7O2) (cod is 1,5-cyclooctadiene, C8H12), on the clean faces of conductors", "what_changes": "the face", "about": "These values are gathered from the members' own records, and the series may have further members that aren't given here. A pair of members is compared in the methods that have both. The methods disagree on it if two put it in opposite orders, each by more than any stated margin, and it's otherwise too close to tell if one is within that margin. Signs are counted likewise. A percentage is null where the mean size is within the margin. Agreement between methods doesn't show that they're right.", "quantities": [{"quantity": "the energy of Rh(acac)(cod)(g) → Rh(acac)(cod)*, in eV", "methods_and_checks": ["Plane-wave PAW DFT. rev-vdW-DF2 made the structures and vibrations, from starts that learned potentials proposed, and r²SCAN+rVV10, optB88-vdW and RPBE are single points on those structures. optB88-vdW is close kin to rev-vdW-DF2, so their agreement shows little, and RPBE has no dispersion, so it binds large fragments too weakly. A star marks what is adsorbed. Each fragment is alone in its cell on a clean face, where a film that grows is crowded and rough. Energies are electronic, with no zero-point energy unless they say so. Against 9 binding energies of H, O and small molecules on Ru, Rh and Ir, derived from measurements, the mean absolute error was 0.33 eV (29% of the mean size) in rev-vdW-DF2, 0.49 (43%) in r²SCAN+rVV10, 0.33 (29%) in optB88-vdW and 0.29 (25%) in RPBE. In rev-vdW-DF2, all of them were too strong. RPBE's error is mostly that of NH₃ and two alkanes, which it binds too weakly or not at all. In rev-vdW-DF2, 7 differences between them of over 0.2 eV (0.61 on average) were 25% off, and 100% had the right sign. So rev-vdW-DF2 missed our pass mark (0.2 eV and 25%, with differences under 50% off and 85% right in sign). Trends between faces are barely tested. No measured case had a halogen, a precursor or a large ligand, or was on Mo or a compound. In all 26 whole reactions that were checked against tabulated enthalpies (of metal halides, carbonyls and RuO₄), all four methods put the way from the gaseous precursor to the film too far uphill, by a mean 1.6 to 1.9 eV a molecule (47% to 57% of the mean size). Their spread doesn't show this error, and how it's shared among the steps is unknown."], "members": [{"member": "Rh(100)", "note": "In DFT 1 of its 4 starts didn't stay whole, and the lowest of those became Rh(cyclo[CCCH2CH2CHCHCH2CH2])(acac)* + 2 H*, so this minimum may be a high and short-lived one, whose energy is no guide to how strongly the face binds it.", "rev-vdW-DF2": -3.26, "r²SCAN+rVV10": -4.0, "optB88-vdW": -3.23, "RPBE": 0.02}, {"member": "Rh(111)", "rev-vdW-DF2": -2.69, "r²SCAN+rVV10": -3.38, "optB88-vdW": -2.74, "RPBE": 0.5}, {"member": "Rh(211)", "rev-vdW-DF2": -3.51, "r²SCAN+rVV10": -4.26, "optB88-vdW": -3.45, "RPBE": -0.16}], "agreement": {"margin": 0.05, "all methods but RPBE": {"on_each_member's_sign": {"agree": 3, "disagree": 0}, "on_each_pair's_order": {"agree": 3, "disagree": 0}}, "all methods": {"on_each_member's_sign": {"agree": 1, "disagree": 1, "too_close_to_tell": 1}, "on_each_pair's_order": {"agree": 3, "disagree": 0}}, "r²SCAN+rVV10 against rev-vdW-DF2": {"on_each_member's_sign": {"agree": 3, "disagree": 0}, "on_each_pair's_order": {"agree": 3, "disagree": 0}, "mean_difference": -0.727, "mean_absolute_difference_as_percent_of_the_mean_size": 23.0, "mean_absolute_difference_in_changes_between_members_as_percent_of_their_mean_size": 7.3}, "optB88-vdW against rev-vdW-DF2": {"on_each_member's_sign": {"agree": 3, "disagree": 0}, "on_each_pair's_order": {"agree": 3, "disagree": 0}, "mean_difference": 0.0133, "mean_absolute_difference_as_percent_of_the_mean_size": 1.5, "mean_absolute_difference_in_changes_between_members_as_percent_of_their_mean_size": 13.4}, "RPBE against rev-vdW-DF2": {"on_each_member's_sign": {"agree": 1, "disagree": 1, "too_close_to_tell": 1}, "on_each_pair's_order": {"agree": 3, "disagree": 0}, "mean_difference": 3.27, "mean_absolute_difference_as_percent_of_the_mean_size": 103.8, "mean_absolute_difference_in_changes_between_members_as_percent_of_their_mean_size": 19.5}}}]}